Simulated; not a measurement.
{"material": "amorphous Nb₃₅Ti₃₅Zr₃₀ oxide", "nominal_atomic_percent": {"Nb": 11.02, "O": 68.5, "Ti": 11.02, "Zr": 9.45}, "how_its_cells_were_made": "The learned potential PET-MAD-S 1.6 cooled 6 melts of about 100 atoms (starting temperature 3600 to 4300 K) at 78 to 95 K/ps, with its pressure corrected to DFT's, to 45% of their starting temperature, and then to 300 K in a few ps. VASP, in r²SCAN+rVV10 without spin, then relaxed each glass's atoms and volume at 0 K. Springs kept the hot anions from pairing. So fast a quench leaves more disorder than a real glass has, and the composition may really crystallise or unmix.", "cells": 6, "density": {"method": "The volume that VASP's r²SCAN+rVV10 gave after the learned potential's quench.", "known_error": "It was 4% from the measured density (root mean square) in 45 oxide glasses and dense films.", "g_per_cm3": 4.57}, "thermal_conductivity": {"method": "Calculated by the harmonic theory of Allen and Feldman, in r²SCAN+rVV10 without spin, by our plane-wave PAW DFT code. That relaxed each cell's atoms again at its volume, to 0.003 eV/Å, and found its force constants by perturbation theory, at 500 eV and Γ. They were interpolated to 4×4×4 wavevectors, with the long-ranged forces of the Born charges. A mode's diffusivity sums its couplings to the others by the heat flux, and we gave that sum's delta function a Gaussian's standard deviation of 1.1 to 1.2 meV, which is four spacings of the lower half of the modes. The modes have Bose–Einstein statistics, and the structure is frozen at every temperature. Anharmonicity, the long free paths of sound waves, any electrons' heat and a film's interfaces are left out.", "known_error": "It usually reads low, and it failed its check on films. For about 55 bulk oxide glasses at room temperature, it gave a median 0.8 of the measured value, and 0.65 to 1.1 for eight in ten. About a quarter of those were measured as diffusivities, which we multiplied by our own heat capacities. For 19 oxide and nitride films the median was 0.8 too, but that range was 0.5 to 1.6, and it predicted the changes between one laboratory's films no better than assuming none. In–Zn and In–Ga–Zn oxides read 0.45 to 0.75, and no oxide of Hf or Zr could be checked. Other temperatures are nearly unchecked, and the cold values can be much lower still, as Si₃N₄'s was at 100 K.", "numerical_tests": "In tests on three to fourteen oxide cells each, other k-points, a higher cutoff or HSE06 moved the value at 300 K by under 2%. Twice the atoms moved Al₂O₃'s by 2%, and SiO₂'s by −1 ± 8%. VASP's force constants, with our own sum, agreed within 3% in two cells.", "cautions": ["Some of these results are doubtful; see the notes after them."], "at_300_k_w_per_m_k": 0.954, "its_standard_error_over_the_cells": 0.02, "by_cell_at_300_k_w_per_m_k": {"1": 0.92, "2": 0.991, "3": 0.921, "4": 0.984, "5": 0.887, "6": 1.02}, "thermal_diffusivity_at_300_k_mm2_per_s": 0.397, "by_temperature_w_per_m_k": {"100 K": 0.458, "150 K": 0.648, "200 K": 0.785, "250 K": 0.883, "300 K": 0.954, "400 K": 1.05, "500 K": 1.1, "600 K": 1.13}, "notes_on_the_results": {"cautions": ["In cell 3, some interpolated modes away from Γ are imaginary, and are left out."]}}, "minimum_thermal_conductivity": {"method": "Cahill and Pohl's formula, for comparison, with the speeds of sound from Voigt's averages of VASP's r²SCAN+rVV10 elastic constants. For those a learned potential proposed how the ions follow a strain.", "known_error": "For about 75 oxides and nitrides, the value at 300 K was a median 1.0 times the measured one, and 0.7 to 1.6 for eight in ten. Such cells' Young's moduli average about a fifth under the measured ones, so the speeds are probably a tenth low.", "longitudinal_and_transverse_speeds_km_per_s": [5.47, 2.96], "at_300_k_w_per_m_k": 1.0, "at_high_temperature_w_per_m_k": 1.2}, "thermodynamics": {"method": "Our harmonic sums over the same r²SCAN+rVV10 modes of our DFT code, at constant volume.", "known_error": "They weren't checked against measurements. They leave out anharmonicity, expansion, the glass transition and the configurational entropy.", "heat_capacity_j_per_g_k": {"100 K": 0.203, "150 K": 0.319, "200 K": 0.409, "250 K": 0.476, "300 K": 0.526, "400 K": 0.59, "500 K": 0.627, "600 K": 0.65}, "vibrational_entropy_at_300_k_j_per_k_and_mole_of_atoms": 18.5, "zero_point_energy_mev_per_atom": 71.8}, "vibrations": {"method": "Our sums over the same harmonic r²SCAN+rVV10 modes and Allen–Feldman diffusivities of our DFT code, with the cells pooled. A participation ratio is 1 where all atoms share a mode's energy equally.", "known_error": "They weren't checked against measurements. In four cells of various glasses, VASP's wavenumbers agreed within about 5 cm⁻¹ (root mean square). So small a cell describes the lowest band poorly, and overstates a localised mode's participation ratio.", "columns": ["per cent of the modes", "their mean diffusivity in mm²/s", "per cent of the conductivity at 300 K", "their mean participation ratio at Γ", "per cent of the infrared intensity at Γ, by the Born charges of every cell"], "by_wavenumber_per_cm": {"0 to 50": [1.2, 1.208, 4.7, 0.24, 0.1], "50 to 100": [5.6, 0.645, 12.0, 0.33, 0.7], "100 to 150": [8.1, 0.508, 13.6, 0.37, 1.6], "150 to 200": [9.0, 0.44, 12.7, 0.42, 4.1], "200 to 250": [9.2, 0.399, 11.4, 0.45, 6.4], "250 to 300": [8.6, 0.378, 9.6, 0.46, 7.9], "300 to 350": [8.1, 0.339, 7.7, 0.44, 8.9], "350 to 400": [7.7, 0.309, 6.2, 0.42, 10.3], "400 to 450": [7.3, 0.289, 5.1, 0.39, 10.5], "450 to 500": [6.5, 0.287, 4.2, 0.35, 8.3], "500 to 550": [5.6, 0.269, 3.1, 0.3, 9.2], "550 to 600": [4.8, 0.28, 2.5, 0.3, 7.4], "600 to 650": [4.4, 0.288, 2.1, 0.28, 9.1], "650 to 700": [3.3, 0.257, 1.3, 0.26, 5.9], "700 to 750": [2.2, 0.316, 0.9, 0.28, 2.7], "750 to 800": [2.3, 0.336, 0.9, 0.26, 2.5], "800 to 850": [2.4, 0.369, 0.9, 0.23, 2.0], "850 to 900": [1.9, 0.297, 0.5, 0.16, 1.3], "900 to 950": [1.4, 0.207, 0.2, 0.1, 1.1], "950 to 1000": [0.4, 0.089, 0.0, 0.06, 0.2]}}, "dielectric_response": {"method": "Perturbation theory in r²SCAN+rVV10 by our DFT code, on a shifted 2×2×2 mesh, with the ions' part from the harmonic modes at Γ. One soft mode can dominate that part in a cell, so these are medians over every cell.", "known_error": "These weren't themselves checked against measurements. In 356 oxide cells both constants were a median 2% above those of a method in VASP, whose static constant erred by about 25% against measured oxides. That one was 1.6 to 1.8 times too high for five of nine films with much La or Zr, and only 0.4 to 0.6 of the four highest measured constants, those of Nb₂O₅, SrTa₂O₆, LaLuO₃ and a bismuth borate.", "electronic_dielectric_constant": 4.92, "static_dielectric_constant": 25.1, "mean_born_charges_e": {"Nb": 6.11, "O": -2.57, "Ti": 5.09, "Zr": 5.54}}, "run_times": ["r²SCAN+rVV10 relaxation, perturbation theory with a field and Allen–Feldman sums in our DFT code, 6 runs (98 to 102 atoms): 498 to 714 s each on 16 vCPUs (AMD EPYC)."]}